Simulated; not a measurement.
{"title": "Later ligand exchange, on amorphous InGaZnO₄ with 6.9 OH per nm²: first Sn(NMe₂)₄ binds at O–H and loses NMe₂ as HNMe₂; and in this step the grafted group loses NMe₂ as HNMe₂ to another O–H", "sort": "later ligand exchange", "process": "Steps of this sort occur in a precursor's half-cycle of atomic layer deposition. These molecules and this surface are one of many combinations that were calculated for comparison, and need not be a working process.", "equation": "O–H* + O–Sn(NMe₂)₃* → (O)₂Sn(NMe₂)₂* + HNMe₂", "notation": "A star marks what is bound to the surface. The atoms before a grafted atom count the surface's hydrogens that its ligands have taken, and it may be bonded to more. NMe₂ is dimethylamido.", "surface": "amorphous InGaZnO₄ with 6.9 OH per nm², carrying the product of O–H* + Sn(NMe₂)₄ → O–Sn(NMe₂)₃* + HNMe₂. Its Sn atom is bonded to two O of the face's own", "molecules": ["Sn(NMe₂)₄, tetrakis(dimethylamido)tin (TDMASn)", "HNMe₂, dimethylamine"], "series": [{"series": "on several surfaces: first Sn(NMe₂)₄ binds at X–H and loses NMe₂ as HNMe₂; and in this step the grafted group loses NMe₂ as HNMe₂ to another X–H", "what_changes": "the surface", "here": "amorphous InGaZnO₄ with 6.9 OH per nm²"}, {"series": "on amorphous InGaZnO₄ with 6.9 OH per nm²: first M(NMe₂)₄ binds at O–H and loses NMe₂ as HNMe₂; and in this step the grafted group loses NMe₂ as HNMe₂ to another O–H", "what_changes": "the central atom M", "here": "Sn"}, {"series": "on amorphous InGaZnO₄ with 6.9 OH per nm²: Sn(NMe₂)₄ loses one NMe₂ after another, the first as it arrives from the gas", "what_changes": "the number of ligands already lost", "here": 1}], "method": {"slab": "The slab was cut from a glass that the learned potential PET-MAD-S 1.6 quenched from the melt, and that r²SCAN+rVV10 relaxed to zero stress. Its lower part is held, and carries three split water molecules. That potential placed the water, and annealed the slab, and r²SCAN+rVV10 then chose among several forms. This is one patch of 1.2 nm² of one glass, whose sites differ from each other and from other patches'. For this record DFT relaxed all but the 49 held atoms of the slab's 132 (Ga₁₂In₁₂SnZn₁₂C₆H₃₁N₃O₅₅), in a periodic cell of 10.83 by 10.76 Å at 88° (1.16 nm²) that is 30 Å high.", "dft": "Plane-wave PAW DFT in our DFT code, with a cutoff of 540 eV (around which the plane waves fade out), the Γ point alone, Gaussian smearing of 0.01 eV and a dipole correction. Each gas is one molecule in a box, at the same cutoff. Structures were converged on r²SCAN+rVV10's own forces, to 0.03 eV/Å unless a doubt says otherwise, by our optimiser, in which a learned potential only chooses the next point. Each energy is then a single point with a search for lower electronic states, magnetic ones included. The values in HSE06-D3(BJ), rev-vdW-DF2 and RPBE are such single points on r²SCAN+rVV10's structures, and not those methods' own minima or saddles. RPBE has no dispersion term, so can put a state that dispersion binds, as it does a large adsorbed molecule, far too high.", "search": "Paths were searched with the potential PET-MAD (PET-MAD-S 1.6, learned from r²SCAN without spin), with D3(BJ) added. From 42 choices of reacting atoms it relaxed 206 poses with the bonds half made, tried to climb from 32 of them to saddles, and drove the bonds from 20 other starts, and found 35 paths, repeats included. The choices were of these sorts: at an OH bonded to one Ga and one In, with that group's own hydrogen; at an OH bonded to one Ga, with that group's own hydrogen; at an OH bonded to two Zn, with that group's own hydrogen; at an OH bonded to one In and one Zn, with that group's own hydrogen; at an OH bonded to one In and one Zn, with the proton of a neighbour, an OH bonded to two Zn; at an OH bonded to one Ga, with the proton of a neighbour, an OH bonded to one Ga and one In; at an OH bonded to two Zn, with the proton of a neighbour, an OH bonded to one In and one Zn; at an O atom bonded to three Ga, with the proton of a neighbour, an OH bonded to one Ga; and 6 more. A second learned potential made 192 further searches for saddles. 7 of the lowest paths were then tried in DFT. The record gives one that runs downhill from the gas if there is one, and otherwise the lowest, preferring those without side reactions. Each saddle has a negative curvature in DFT, and was followed down on both sides. A lower path, or another reaction altogether, may exist.", "zero_point_terms": "They are harmonic, from the vibrations of 20 atoms at and around the reacting bonds, with all the others held. Each is for r²SCAN+rVV10's own states, and needn't suit a method whose value is between others.", "warnings": "The optimiser's points go through the program's interface for dynamics, which can warn of a trajectory's energy whenever the search jumps to an unrelated structure. A real change of electronic state at a given structure shows against its single point, and is then listed as a doubt."}, "known_errors": ["This sort of step missed our check against measurements. Against 4 measured apparent activation energies, of silanes with silica's OH and of water with Al–CH₃, with zero-point terms added, r²SCAN+rVV10 was off by 0.27 eV on average (31% of their mean size), and too low in 2. On the same structures the error was 0.26 eV (30%) in HSE06-D3(BJ), 0.28 eV (33%) in rev-vdW-DF2, 0.48 eV (56%) in RPBE. Of 5 differences over 0.3 eV between those cases, r²SCAN+rVV10 had the right sign in 3, and was off by 0.45 eV (55%) on average. One reference was measured in supercritical CO₂, and one is our slope through two measured rates. No barrier of a metal precursor, or on a nitride, was checked. As a rough test of energies, one molecule's ligand exchanges in r²SCAN+rVV10 released this share of a whole cycle's measured heat, which includes the film's condensation: 72% for Al₂O₃.", "In 97 random steps of this kind, searched with one potential, a second search with twice the tries found a path more than 0.1 eV lower, or one with no barrier, in 16, where barriers averaged 0.9 eV. Three slower ones hadn't ended, and neither search can find a mechanism that wasn't among its routes.", "On our structures, mostly of non-metals, VASP's single points repeated 133 of r²SCAN+rVV10's barriers to 0.008 eV on average (1% of their mean size), and 159 reaction energies to 0.012 eV (1%). A finer k-mesh moved such values by under 0.01 eV on average (under 1%), and by 0.17 eV at most.", "Energies are electronic ones, extrapolated to no smearing, with no zero-point, thermal or entropy terms and no spin–orbit coupling. They hold for this slab and coverage, and the slab's size wasn't varied for this case."], "doubts": ["Some of these results are doubtful; see the notes after them."], "reacting_bonds": {"site_and_mechanism": "with the proton of an OH bonded to one In and one Zn, the Sn keeping the bonds that it has", "bonds_to_form": ["H100–N125"], "bonds_to_break": ["O99–H100"], "bonds_free_to_break_or_stay": ["Sn105–N125"]}, "outcome": "One saddle was found on the path. The path's largest rise is from the surface before the step to the products apart.", "values": [{"quantity": "barrier", "definition": "The energy of the saddle less that of the surface before the step. The path itself starts 0.16 eV above the latter, and no barrier between those two was calculated.", "eV": {"r²SCAN+rVV10": 0.85, "HSE06-D3(BJ)": 0.94, "rev-vdW-DF2": 0.59, "RPBE": 0.5}, "agreement": "The slab's 3 methods with dispersion span 0.35 eV, or 41% of r²SCAN+rVV10's value.", "zero_point_term_to_add_eV": {"r²SCAN+rVV10": -0.06}}, {"quantity": "reverse barrier", "definition": "The energy of the saddle less that of the path's end.", "eV": {"r²SCAN+rVV10": 0.07, "HSE06-D3(BJ)": 0.09, "rev-vdW-DF2": 0.07, "RPBE": 0.12}, "agreement": "The slab's 3 methods with dispersion span 0.02 eV.", "zero_point_term_to_add_eV": {"r²SCAN+rVV10": -0.13}}, {"quantity": "largest rise", "definition": "Each method's own largest rise from one state to a later one, between the reactants and the products, among the states that it calculated. In r²SCAN+rVV10 it's from the surface before the step to the products apart.", "eV": {"r²SCAN+rVV10": 2.6, "HSE06-D3(BJ)": 2.58, "rev-vdW-DF2": 2.15, "RPBE": 1.06}, "agreement": "The slab's 3 methods with dispersion span 0.45 eV, or 17% of r²SCAN+rVV10's value.", "zero_point_term_to_add_eV": {"r²SCAN+rVV10": -0.02}}, {"quantity": "reaction energy", "definition": "The energy of the products apart less that of the surface before the step. It's negative where the step releases energy. The surface after was relaxed from this path's end, and may not be in its lowest form.", "eV": {"r²SCAN+rVV10": 2.6, "HSE06-D3(BJ)": 2.58, "rev-vdW-DF2": 2.15, "RPBE": 1.06}, "agreement": "The slab's 3 methods with dispersion agree on the sign, and span 0.45 eV, or 17% of r²SCAN+rVV10's value. RPBE, without dispersion, has the same sign as r²SCAN+rVV10.", "zero_point_term_to_add_eV": {"r²SCAN+rVV10": -0.02}}, {"quantity": "reaction energy to the lowest product found", "definition": "The same equation's energy, to the lowest product of a separate search over sites and conformers, which a learned potential proposed and DFT relaxed. No path to that product was calculated. This case's series take this value. Its route or site, before it relaxed: at an OH bonded to one Ga, with that group's own hydrogen. In it O66 is bonded to Ga81 and Sn105; Ga81 is bonded to O66, O67, O79 and O69; Sn105 is bonded to O66, N116, N125, O82 and O69.", "eV": {"r²SCAN+rVV10": 1.57, "HSE06-D3(BJ)": 1.45, "rev-vdW-DF2": 1.31, "RPBE": 0.14}, "agreement": "The slab's 3 methods with dispersion agree on the sign, and span 0.26 eV, or 17% of r²SCAN+rVV10's value. RPBE, without dispersion, has the same sign as r²SCAN+rVV10."}, {"quantity": "reaction energy before anything leaves", "definition": "The energy of the path's end less that of the surface before the step.", "eV": {"r²SCAN+rVV10": 0.78, "HSE06-D3(BJ)": 0.85, "rev-vdW-DF2": 0.52, "RPBE": 0.39}, "agreement": "The slab's 3 methods with dispersion agree on the sign, and span 0.33 eV, or 42% of r²SCAN+rVV10's value. RPBE, without dispersion, has the same sign as r²SCAN+rVV10.", "zero_point_term_to_add_eV": {"r²SCAN+rVV10": 0.07}}, {"quantity": "desorption energy of what leaves", "definition": "The energy of the products apart less that of the path's end. It includes the surface's relaxation afterwards, and no barrier to it was searched for.", "eV": {"r²SCAN+rVV10": 1.82, "HSE06-D3(BJ)": 1.73, "rev-vdW-DF2": 1.63, "RPBE": 0.68}, "agreement": "The slab's 3 methods with dispersion agree on the sign, and span 0.19 eV, or 10% of r²SCAN+rVV10's value. RPBE, without dispersion, has the same sign as r²SCAN+rVV10.", "zero_point_term_to_add_eV": {"r²SCAN+rVV10": -0.08}}], "rate_constants": {"about": "log₁₀ of rates in s⁻¹ over one saddle at one site, by harmonic transition-state theory. Each takes its method's energies, and r²SCAN+rVV10's quantum vibrations of the atoms that the zero-point terms cover, with those under 50 cm⁻¹ raised to that. The spread is that of the methods with dispersion. It isn't the whole error, since tunnelling, other paths, anharmonic motion and the other atoms' entropy are left out. None is given where a barrier is too low for the theory, or from a molecule that the method binds by under 3kT. They haven't been checked against measurements, and aren't rates of growth or etching.", "tables": [{"of": "From the surface before the step over the saddle. The products lie above this saddle, so the whole step can be far slower.", "rates": [{"celsius": 100, "log10_per_second": {"r²SCAN+rVV10": 1.7, "HSE06-D3(BJ)": 0.4, "rev-vdW-DF2": 5.2, "RPBE": 6.4}, "spread_in_decades": 4.8}, {"celsius": 200, "log10_per_second": {"r²SCAN+rVV10": 3.9, "HSE06-D3(BJ)": 2.9, "rev-vdW-DF2": 6.6, "RPBE": 7.6}, "spread_in_decades": 3.7}, {"celsius": 300, "log10_per_second": {"r²SCAN+rVV10": 5.3, "HSE06-D3(BJ)": 4.5, "rev-vdW-DF2": 7.6, "RPBE": 8.4}, "spread_in_decades": 3.1}, {"celsius": 400, "log10_per_second": {"r²SCAN+rVV10": 6.3, "HSE06-D3(BJ)": 5.6, "rev-vdW-DF2": 8.2, "RPBE": 8.9}, "spread_in_decades": 2.6}]}]}, "states": {"about": "All of these are r²SCAN+rVV10's, unless a key names another method. An atom's number is its place in the cell, and a bonded neighbour is any atom within about 1.3 times the sum of the covalent radii, which at a saddle can be a mere contact. Energies count from the surface before the step, with any arriving gas far away. An imaginary wavenumber is from DFT's curvature along a direction that the optimiser's model gave, so its size is a lower limit. Stiff vibrations are the harmonic ones above 1300 cm⁻¹, of the atoms around the reacting bonds alone. A slab's gap and edges are those of the whole thin slab at its k-points, surface states and underside included, so they aren't the material's own. Where a molecule has no bound empty level, its LUMO is a state of its box. The dipole is the whole cell's, and is positive where its positive end is on top.", "in_order": [{"state": "the surface before the step", "is": "a minimum", "energy_eV": 0.0, "lengths_Å": {"H100–N125": 3.99, "O99–H100": 0.97, "Sn105–N125": 2.05}, "bonded_neighbours_Å": {"O99": "H100 0.97, In63 2.11, Zn75 2.13", "H100": "O99 0.97", "Sn105": "N116 2.03, N125 2.05, N107 2.26, O82 2.05, O69 2.08", "N125": "C124 1.44, C126 1.44, Sn105 2.05"}, "bader_charges_e": {"O99": -1.25, "H100": 0.59, "Sn105": 2.32, "N125": -1.25}, "gap_eV": {"r²SCAN+rVV10": 0.91, "HSE06-D3(BJ)": 1.88}, "band_edges_from_the_vacuum_eV": {"r²SCAN+rVV10": {"highest_filled": -4.74, "lowest_empty": -3.82}, "HSE06-D3(BJ)": {"highest_filled": -5.4, "lowest_empty": -3.51}}, "dipole_e_Å": -0.24}, {"state": "the path's start", "is": "a minimum", "energy_eV": 0.16, "lengths_Å": {"H100–N125": 2.41, "O99–H100": 0.97, "Sn105–N125": 2.08}, "other_bonds_since_the_reactants": "O69–Ga81 formed, and Zn75–O99 parted"}, {"state": "the saddle", "is": "a saddle", "energy_eV": 0.85, "lengths_Å": {"H100–N125": 1.29, "O99–H100": 1.23, "Sn105–N125": 2.21}, "angles_deg": {"O99–H100–N125": 169, "Sn105–N125–H100": 108}, "imaginary_wavenumber_per_cm": 730, "bonded_neighbours_Å": {"O99": "H95 1.01, H100 1.23, In63 2.09", "H100": "O99 1.23, N125 1.29", "Sn105": "O82 2.00, O69 2.09, N116 2.02, N107 2.18, N125 2.21", "N125": "H100 1.29, C124 1.47, C126 1.48, Sn105 2.21"}, "bader_charges_e": {"O99": -1.28, "H100": 0.57, "Sn105": 2.28, "N125": -1.17}, "gap_eV": {"r²SCAN+rVV10": 1.26, "HSE06-D3(BJ)": 2.25}, "dipole_e_Å": 0.04, "other_bonds_since_the_reactants": "O69–Ga81 and H95–O99 formed, and Zn75–O99 and O94–H95 parted"}, {"state": "the path's end", "is": "a minimum", "energy_eV": 0.78, "lengths_Å": {"H100–N125": 1.08, "O99–H100": 1.57, "Sn105–N125": 2.28}, "bonded_neighbours_Å": {"O99": "H95 0.99, In63 2.05", "H100": "N125 1.08", "Sn105": "O82 1.99, O69 2.05, N116 2.02, N107 2.17, N125 2.28", "N125": "H100 1.08, C124 1.47, C126 1.48, Sn105 2.28"}, "bader_charges_e": {"O99": -1.28, "H100": 0.52, "Sn105": 2.28, "N125": -1.16}, "gap_eV": {"r²SCAN+rVV10": 1.2, "HSE06-D3(BJ)": 2.19}, "dipole_e_Å": 0.22, "other_bonds_since_the_reactants": "O69–Ga81 and H95–O99 formed, and Zn75–O99 and O94–H95 parted"}, {"state": "the surface after the step", "is": "a minimum", "stiff_vibrations_per_cm": [3526], "bonded_neighbours_Å": {"O99": "H95 0.98, In63 2.01", "Sn105": "O69 1.94, O82 1.95, N116 2.01, N107 2.17"}, "bader_charges_e": {"O99": -1.24, "Sn105": 2.22}, "gap_eV": {"r²SCAN+rVV10": 1.07, "HSE06-D3(BJ)": 2.07}, "band_edges_from_the_vacuum_eV": {"r²SCAN+rVV10": {"highest_filled": -4.43, "lowest_empty": -3.36}, "HSE06-D3(BJ)": {"highest_filled": -5.15, "lowest_empty": -3.07}}, "dipole_e_Å": 0.06, "other_bonds_since_the_reactants": "H95–O99 formed, and Zn62–O80, Zn75–O99 and O94–H95 parted"}, {"state": "the leaving gas", "is": "a molecule of C₂H₇N", "lengths_Å": {"H100–N125": 1.01}, "bonded_neighbours_Å": {"H100": "N125 1.01", "N125": "H100 1.01, C126 1.45, C124 1.45"}, "bader_charges_e": {"H100": 0.34, "N125": -1.03}, "homo_lumo_gap_eV": {"r²SCAN+rVV10": 5.15, "HSE06-D3(BJ)": 5.6}}]}, "structures": {"about": "Positions in Å of the reacting groups and the atoms that hold them, with the vacuum along +z. The slab is periodic in its plane, so two bonded atoms may be printed a cell apart. The minima and saddles are r²SCAN+rVV10's.", "the path's start": "In63 1.44 2.73 16.24; O69 -0.44 6.77 16.91; O82 0.86 4.56 17.10; H95 -0.31 0.07 17.67; O99 0.98 1.44 17.77; H100 0.60 1.98 18.47; Sn105 -0.07 5.53 18.61; N107 -2.27 5.40 18.40; N116 0.95 6.97 19.59; C124 -0.59 3.68 21.07; N125 0.21 3.90 19.88; C126 1.61 3.66 20.17; H127 -1.62 4.01 20.93; H128 -0.20 4.19 21.96; H129 -0.62 2.61 21.31; H130 2.22 3.80 19.27; H131 1.76 2.62 20.49; H132 2.01 4.32 20.96", "the saddle": "In63 1.39 2.77 16.18; O69 -0.47 6.79 16.94; O82 0.90 4.62 17.07; H95 0.25 0.96 17.79; O99 0.83 1.77 17.93; H100 0.41 2.63 18.70; Sn105 -0.19 5.45 18.52; N107 -2.37 5.47 18.40; N116 0.69 6.70 19.84; C124 -0.72 2.95 20.56; N125 0.20 3.55 19.58; C126 1.55 3.66 20.18; H127 -1.63 2.63 20.06; H128 -0.97 3.64 21.37; H129 -0.25 2.07 21.00; H130 2.24 4.09 19.45; H131 1.90 2.66 20.44; H132 1.56 4.29 21.07", "the path's end": "In63 1.40 2.74 16.21; O69 -0.45 6.82 16.90; O82 0.88 4.63 17.09; H95 0.36 0.98 17.80; O99 0.94 1.78 17.96; H100 0.42 2.91 18.91; Sn105 -0.17 5.56 18.50; N107 -2.33 5.48 18.40; N116 0.72 6.80 19.82; C124 -0.59 3.08 20.69; N125 0.30 3.67 19.68; C126 1.67 3.81 20.22; H127 -1.50 2.72 20.22; H128 -0.84 3.80 21.47; H129 -0.10 2.22 21.16; H130 2.32 4.23 19.46; H131 2.04 2.83 20.51; H132 1.67 4.48 21.08"}, "notes_on_the_results": {"doubts": ["By the path's end, O94–H95 parted too. The equation doesn't show that, and the energies include it.", "This path's product lies 1.0 eV above the lowest that was found in r²SCAN+rVV10, so the rise to it is this path's alone, and the step's may be far lower."]}, "run_times": ["search for the lowest product with the learned potential PET-MAD and D3(BJ), 2 runs (132 to 142 atoms): 801 to 888 s each on 16 vCPUs (AMD EPYC).", "first guesses at the step's saddles with the learned potential PET-MAD and D3(BJ), 2 runs (132 to 142 atoms): 574 to 869 s each on 16 vCPUs (AMD EPYC, Intel Xeon).", "relaxations with a learned potential, and not DFT, 2 runs (122 to 132 atoms): 20 to 69 s each on one shared H100.", "checks of the proposed structures with the learned potential PET-MAD and D3(BJ), 3 runs (132 to 142 atoms): 59 to 236 s each on 8 vCPUs (AMD EPYC, Intel Xeon).", "r²SCAN+rVV10 relaxation in our DFT code, with the learned potential PET-MAD choosing the steps, 11 runs (105 to 132 atoms): 54 to 198 s each on 16 vCPUs (AMD EPYC, Intel Xeon).", "r²SCAN+rVV10 single point in our DFT code, with a search for lower electronic states, 16 runs (105 to 132 atoms): 65 to 347 s each on 16 vCPUs (AMD EPYC, Intel Xeon, Intel Xeon 6975P-C).", "r²SCAN+rVV10 relaxation of a molecule in our DFT code, with the learned potential PET-MAD choosing the steps (37 atoms): 37 s on 16 vCPUs (AMD EPYC).", "r²SCAN+rVV10 single point of a molecule in our DFT code, with a search for lower electronic states (37 atoms): 30 s on 16 vCPUs (AMD EPYC).", "relaxations with the learned potential PET-MAD and D3(BJ), 2 runs (122 to 132 atoms): 151 to 327 s each on 16 vCPUs (AMD EPYC).", "search for the step's paths with the learned potential PET-MAD and D3(BJ) (132 atoms): 7,411 s on 16 vCPUs (AMD EPYC).", "searches for saddles and their ends with a learned potential, and not DFT, 3 runs (132 atoms): 44 to 680 s each on one shared H100.", "turning groups about their bonds, with no energies: 2 s on 4 vCPUs (Intel Xeon).", "r²SCAN+rVV10 search for saddles and their ends in our DFT code, with the learned potential PET-MAD choosing the steps (132 atoms): 1,347 s on 16 vCPUs (Intel Xeon).", "r²SCAN+rVV10 relaxation of a molecule in our DFT code, with the learned potential PET-MAD choosing the steps, 2 runs (10 atoms): 24 to 25 s each on 8 vCPUs (AMD EPYC).", "r²SCAN+rVV10 single point of a molecule in our DFT code, with a search for lower electronic states, 2 runs (10 atoms): 27 to 37 s each on 8 vCPUs (AMD EPYC, Intel Xeon).", "rev-vdW-DF2 single point in our DFT code, with a search for lower electronic states, 2 runs (122 to 132 atoms): 53 to 65 s each on 16 vCPUs (Intel Xeon).", "RPBE single point in our DFT code, with a search for lower electronic states, 2 runs (122 to 132 atoms): 56 to 104 s each on 16 vCPUs (AMD EPYC, Intel Xeon).", "HSE06-D3(BJ) single point in our DFT code, with a search for lower electronic states, 2 runs (122 to 132 atoms): 18 s each on one H100.", "rev-vdW-DF2 single point of a molecule in our DFT code, with a search for lower electronic states (10 atoms): 52 s on 8 vCPUs (Intel Xeon).", "RPBE single point of a molecule in our DFT code, with a search for lower electronic states (10 atoms): 27 s on 8 vCPUs (Intel Xeon).", "HSE06-D3(BJ) single point of a molecule in our DFT code, with a search for lower electronic states (10 atoms): 69 s on 8 vCPUs (Intel Xeon).", "rev-vdW-DF2 single points on 3 structures in our DFT code, with a search for lower electronic states (132 atoms): 363 s on 16 vCPUs (Intel Xeon).", "RPBE single points on 3 structures in our DFT code, with a search for lower electronic states (132 atoms): 162 s on 16 vCPUs (AMD EPYC 9755).", "HSE06-D3(BJ) single points on 3 structures in our DFT code, with a search for lower electronic states (132 atoms): 53 s on one H100.", "r²SCAN+rVV10 force constants by finite differences in our DFT code, 4 runs (122 to 132 atoms): 523 to 1,075 s each on 16 vCPUs (AMD EPYC).", "r²SCAN+rVV10 force constants by finite differences in our DFT code (10 atoms): 639 s on 8 vCPUs (Intel Xeon)."]}